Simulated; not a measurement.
{"formula": "K2CrO4", "space_group": "Pnma", "property": "the electronic and static permittivities, Born charges and optical vibrations at Γ", "method": {"name": "the dielectric response, starting from the crystal as relaxed in r²SCAN+rVV10", "program": "our DFT code", "run_in": "r²SCAN+rVV10", "as_run": ["Our DFT code calculated the response to a field by perturbation theory in r²SCAN, and the vibrations at Γ from displacements in r²SCAN+rVV10, for the relaxed crystal."], "by_quantity": ["birefringence: r²SCAN, of the electrons alone, at long wavelengths; in size", "electronic permittivity: r²SCAN", "refractive index: r²SCAN, of the electrons alone, at long wavelengths"], "in_general": "Perturbation theory gives the electronic permittivity and, except in most magnets, the Born charges. Where it can't take the ground state's functional, another stands in. Harmonic vibrations give the ions' part. Against measurements, r²SCAN's electronic permittivity was typically 5% off (HSE06's 2%), at worst 31% high or 66% low, and the top frequency 3%. Across 120 crystals, r²SCAN's static permittivity was typically 4% off below 20, and 21% above. Our DFT code gives the electrons' response and force constants. A repeat uses VASP. Our own scripts take slopes where runs give only forces or Berry phases, impose symmetry and sum rules, find the modes, and apply Gonze and Lee's formulas."}, "notes": ["Our DFT code calculated the response to a field by perturbation theory in r²SCAN, and the vibrations at Γ from displacements in r²SCAN+rVV10, for the relaxed crystal."], "values": {"electronic_permittivity": "2.75 (in r²SCAN)", "static_permittivity": 6.5, "refractive_index": "1.66 (in r²SCAN)", "birefringence": "0.017 (in r²SCAN)", "lowest_optical_vibration_at_Γ_in_cm⁻¹": 37, "highest_vibration_at_Γ_without_the_longitudinal_shift_in_cm⁻¹": 983, "highest_vibration_at_Γ_with_the_longitudinal_shift_in_cm⁻¹": 992}, "structure": {"cell": {"a": 7.587, "b": 5.771, "c": 10.234}, "sites": [["K", "4c", 0.0179, 0.25, 0.1963], ["K", "4c", 0.337, 0.25, 0.9104], ["Cr", "4c", 0.2688, 0.25, 0.5768], ["O", "4c", 0.2045, 0.25, 0.4234], ["O", "4c", 0.4842, 0.25, 0.5861], ["O", "8d", 0.1893, 0.0184, 0.6485]], "relaxed_in": "r²SCAN+rVV10", "starting_structure": "a measured one from the Crystallography Open Database"}, "notes_on_the_results": {"notes": ["Electronic permittivity ε∞, with the ions held: 2.78 along a, 2.77 along b and 2.72 along c, with a mean of 2.75. Well below the gap and above the vibrations, the mean gives a refractive index of 1.660, and the birefringence is 0.017.", "Born charges in e, as means over directions: K1 +1.30, K2 +1.20, Cr +2.77, O1 −1.33 (principal values −2.51, −0.75 and −0.73), O2 −1.29 (principal values −2.60, −0.65 and −0.61), O3 −1.33 (principal values −2.56, −0.74 and −0.69).", "Static permittivity, with the ions free and the cell held: 5.35 along a, 7.65 along b and 6.63 along c, with a mean of 6.54. Of the 3.79 that the ions add to the mean, 0.57 comes from the vibration at 104 cm⁻¹ (kinetic energy 79% K and 13% O), 0.51 from that at 124 cm⁻¹ (75% K and 19% O) and 0.49 from that at 149 cm⁻¹ (58% K and 35% O). The lowest vibration that adds 0.1 or more is at 67 cm⁻¹ (91% O), and adds 0.46. The polar vibrations' mean frequency, weighted by what each adds and taken over inverse squares, is 119 cm⁻¹. That leaves out those under 67 cm⁻¹, which together add only 0.08.", "Optical vibrations at Γ, without the longitudinal shift, run from 37 to 983 cm⁻¹, and number 81. The lowest one's kinetic energy is 55% O, 34% K and 11% Cr, and the highest one's 69% O and 31% Cr. With the field that a long polar wave brings, the highest frequency in any direction is 992 cm⁻¹."]}, "run_times": {"this_calculation": ["Our DFT code, r²SCAN+rVV10 finite-difference Γ-point phonons with their ground state (28 atoms, 24 k-points): 50 min on 16 vCPUs (Intel Xeon).", "Our DFT code, r²SCAN DFPT permittivity and Born charges with their ground state (28 atoms, 24 k-points): 2.6 min on 16 vCPUs (Intel Xeon).", "Together these used 14 vCPU-hours."]}}